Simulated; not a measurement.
{"formula": "Ra4Cu2O4IBr", "space_group": "P2/m", "property": "relaxed structure and formation energy", "method": {"name": "r²SCAN+rVV10", "program": "dft", "known_error": "On compounds with a large volume per atom in our tests, it missed measured formation enthalpies by 0.06 eV per atom and volumes by 1.7% on average."}, "notes": ["A learned potential took the relaxation's first steps, and DFT finished it. No distortion of lower symmetry was looked for, except any that an order of spins or orbitals brings, so the crystal may be unstable against one.", "The values with spin–orbit coupling rest on a further run, with no atom moved. All the others leave it out.", "The hull is built from a list of measured and predicted phases of these elements, in the same method. Most of those were relaxed by a learned potential and then loosely by DFT, which in a few left the potential's cell as it was.", "In our tests the cohesive energies of 22 transition metals missed by 0.4 eV per atom on average, and a compound carries its elements' errors in proportion.", "A label such as Ra1 counts that element's sites, in the structure's order.", "Our list of phases has no other structure of this formula, so none was compared.", "Nearly all the compounds of Ra from which the hull is built are copies of like elements' compounds, so a missing competing phase is likelier than usual.", "r²SCAN binds monovalent Cu in oxides too weakly against divalent Cu and the metal, by about 0.1 eV for each Cu atom in our test against measurement. So it makes Cu₂O unstable against CuO and Cu, though the real one is stable. r²SCAN binds monovalent Cu in halides too weakly against divalent Cu and the metal, by 0.3 to 0.5 eV for each Cu atom in our tests against measurement. So it makes the real CuCl, CuBr and CuI unstable, and halides with less Cu too stable.", "Radium has no stable isotope, so this crystal is radioactive.", "r²SCAN+rVV10 puts Cu's and Ag's filled d levels too high, so such a compound's gap is typically 0.8 to 1.5 eV too narrow, and can close."], "values": {"formation_energy_eV_per_atom": -2.098, "energy_above_hull_meV_per_atom": 6, "cohesive_energy_eV_per_atom": 4.54, "band_gap_eV": 2.25, "gap_is_direct": false, "least_direct_gap_eV": 2.28, "density_g_per_cm3": 6.27, "volume_Å3_per_atom": 28.75, "magnetic_order": "none", "formation_energy_with_spin_orbit_eV_per_atom": -2.097, "band_gap_with_spin_orbit_eV": 2.24, "least_direct_gap_with_spin_orbit_eV": 2.28, "dimensions_of_bonding": 3, "is_polar": false, "nearest_neighbours_Å": {"Cu–O": 1.78, "Ra–O": 2.64, "Ra–Br": 3.59, "Ra–I": 3.63}, "neighbours": {"Ra1": "3 O (2 at 2.65 and 1 at 2.67 Å), 3 Cu (2 at 3.54 and 1 at 3.55 Å), 2 I at 3.65 Å and 1 Br at 3.66 Å [RaO₃I₂Br octahedron, angles 75 to 114°]", "Ra2": "3 O (1 at 2.64 and 2 at 2.67 Å), 3 Cu (1 at 3.58 and 2 at 3.60 Å), 2 Br at 3.59 Å and 1 I at 3.63 Å [RaO₃Br₂I octahedron, angles 76 to 113°]", "Cu1 and Cu2": "2 O at 1.78 to 1.79 Å (180° apart)", "O1 and O2": "1 Cu at 1.78 to 1.79 Å and 3 Ra at 2.64 to 2.67 Å", "I": "6 Ra (2 at 3.63 and 4 at 3.65 Å)", "Br": "6 Ra (4 at 3.59 and 2 at 3.66 Å)"}, "lowest_mixture_of_other_formulas": [{"formula": "Ra2CuO2Br", "space_group": "R-3m", "share_of_atoms": 0.5, "formation_energy_eV_per_atom": -2.157, "structure_is_by_analogy": true}, {"formula": "Ra2CuO2I", "space_group": "P2_1/m", "share_of_atoms": 0.5, "formation_energy_eV_per_atom": -2.052, "structure_is_by_analogy": true}], "energy_above_that_mixture_meV_per_atom": 6}, "structure": {"cell": {"a": 7.696, "b": 4.444, "c": 10.417, "beta": 104.47}, "sites": [["Ra", "2m", 0.2533, 0, 0.758], ["Ra", "2n", 0.2532, 0.5, 0.249], ["Cu", "1a", 0, 0, 0], ["Cu", "1e", 0.5, 0.5, 0], ["O", "2m", 0.0611, 0, 0.1771], ["O", "2n", 0.4411, 0.5, 0.8234], ["I", "1f", 0, 0.5, 0.5], ["Br", "1g", 0.5, 0, 0.5]], "relaxed_in": "r²SCAN+rVV10", "before_relaxation": {"source": "a guess, made by putting other elements into another crystal's structure, with its cell estimated from like compounds, by learned potentials and a fit to DFT's volumes", "space_group": "P2/m", "cell": {"a": 7.749, "b": 4.47, "c": 10.609, "beta": 104.29}, "sites": [["Ra", "2m", 0.2535, 0, 0.7681], ["Ra", "2n", 0.2523, 0.5, 0.2423], ["Cu", "1a", 0, 0, 0], ["Cu", "1e", 0.5, 0.5, 0], ["O", "2m", 0.0634, 0, 0.1736], ["O", "2n", 0.4418, 0.5, 0.8268], ["I", "1f", 0, 0.5, 0.5], ["Br", "1g", 0.5, 0, 0.5]]}}, "notes_on_the_results": {"notes": ["Through its 3 O, 2 I and 1 Br, Ra1 shares edges with 9 Ra, and corners with 3 Ra (Ra–I/Br–Ra 180°). Through its 3 O, 1 I and 2 Br, Ra2 shares edges with 9 Ra, and corners with 3 Ra (Ra–Br/I–Ra 180°). That count leaves out Cu.", "The formation energy is relative to bcc Ra, fcc Cu, O₂ molecules, solid I₂ and solid Br₂.", "The relaxed crystal is itself among the listed phases, one built by analogy with a form of Ba₄Cu₂O₄IBr.", "No moments survive from a start with parallel spins.", "The band gap is indirect, from the zone-boundary point k = (0.5, 0.5, 0) to Γ. The least direct gap lies at Γ. Here k is in the reciprocal axes of the conventional cell."]}, "run_times": {"relaxation_and_ground_state": ["The learned potential PET-MAD, first guess at the structure, which DFT may not use (12 atoms): 12 s on 4 vCPUs (Intel Xeon).", "r²SCAN+rVV10 single point, 2 runs (12 atoms): 32 s (18 k-points) and 1.9 min (30 k-points, spin-polarised) on 4 vCPUs (Intel Xeon).", "r²SCAN+rVV10 single point (12 atoms, 120 k-points): 19 s on 16 vCPUs (Intel Xeon).", "r²SCAN+rVV10 relaxation (12 atoms, 30 k-points, 7 steps): 75 s on 16 vCPUs (Intel Xeon).", "r²SCAN+rVV10 single point with band energies (12 atoms, 30 k-points, bands at 71 k-points): 20 s on 16 vCPUs (Intel Xeon).", "r²SCAN+rVV10 single point with band energies (12 atoms, 30 k-points, bands at 20 k-points): 59 s on 4 vCPUs (Intel Xeon).", "r²SCAN+rVV10+SOC single point with band energies (12 atoms, 18 k-points, bands at 10 k-points): 99 s on 16 vCPUs (Intel Xeon).", "Together these used 71 vCPU-minutes."]}}